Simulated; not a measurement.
{"formula": "Mg2SiSe4", "space_group": "Pnma", "property": "point defect", "of": {"defect": "N on Se's site", "site": ["Se", "4c", 0.0677, 0.25, 0.7431]}, "method": {"name": "HSE06 supercell at one k-point, with the atoms held where r²SCAN left them after a search in PBEsol, and corrected for its size", "program": "VASP 6.6.1, with our DFT code for the band gap and the permittivities, and pydefect 0.10.1 for the correction", "known_error": "Only two deep acceptors' levels were checked, which were 0.06 and 0.13 eV deeper than measured; it binds localised holes less deeply than our study in r²SCAN, by up to 2 eV in the widest gaps."}, "notes": ["Only the nearest neighbours are listed, so longer bonds may be left out.", "The remaining notes are on the crystal's structure and ground state.", "The gap in r²SCAN is typically 20 to 30% too narrow, by our tests."], "caution": "Some of these results are doubtful; see the notes after them.", "values": {"host_band_gap_eV": 3.07, "stable_charges": null, "transition_levels": [{"charges": "+1/0", "above_valence_band_eV": null, "below_conduction_band_eV": null}, {"charges": "0/-1", "above_valence_band_eV": null, "below_conduction_band_eV": null}]}, "structure": {"cell": {"a": 13.405, "b": 7.831, "c": 6.254}, "sites": [["Mg", "4a", 0, 0, 0], ["Mg", "4c", 0.2318, 0.25, 0.4939], ["Si", "4c", 0.4111, 0.25, 0.9045], ["Se", "4c", 0.0677, 0.25, 0.7431], ["Se", "4c", 0.4076, 0.25, 0.2646], ["Se", "8d", 0.1673, 0.5212, 0.2491]], "relaxed_in": "r²SCAN", "starting_structure": "a calculated one from the Materials Project"}, "ground_state": {"method": "r²SCAN", "program": "our DFT code", "energy_above_hull_meV_per_atom": 0, "magnetic_order": "none"}, "notes_on_the_results": {"notes": ["Charges from +3 to −1 were calculated, in a supercell of 56 atoms whose images lie 10.0 Å apart. There, at one mean-value k-point, away from Γ, VASP relaxed 16 defect structures with PBEsol, and then, with r²SCAN, the best at each charge that the defect held. A relaxation stops, often at its first step in the second functional, once it is predicted to gain under 4 meV more in the first or 8 meV in the second, and that gain is counted. One that runs out of steps may have up to 50 meV left. The size correction (after Kumagai and Oba) uses a static permittivity of 9.4 to 10.7 by axis. Of three sites it is on the one that is lowest at a charge of −1, by 0.14 and 0.26 eV in PBEsol. Its other charges were started only there, and on another site its levels may differ.", "VASP then ran HSE06 on three of the defect's structures and on the perfect cell, with the atoms held. Those are the states that were stable in r²SCAN or might become so, and the hybrid hasn't tested any other charge. The valence-band top is the perfect cell's highest level, moved by r²SCAN's step from its k-point to the true top, and the gap of 3.1 eV is HSE06's by our DFT code.", "As the Fermi level rises through the gap, the defect's charge seems to go from +1 to 0, then −1. (+1/0) isn't settled: at a charge of 0, the study in r²SCAN, with self-interaction taken out, traps its hole, and the hybrid binds it less than that study does, and by under 0.6 eV if at all, on a structure from that study. The charge of +1 may not be stable at all, since the state at a charge of 0 may lie lower. (0/−1) isn't settled: at a charge of 0, the study in r²SCAN, with self-interaction taken out, traps its hole, and the hybrid binds it less than that study does, and by under 0.6 eV if at all, on a structure from that study. Whatever that state's energy, the charges +1 and −1 cross 0.20 eV above the valence-band top and 2.86 eV below the conduction-band bottom, so the acceptor level is at least that deep.", "Counting from the valence-band top, the study from r²SCAN's energies, in the same gap, has (0/−1) at 0.60 eV. That study's energy at a charge of 0 isn't plain r²SCAN's, whose self-interaction tends to spread a carrier. The trapped hole's energy is taken from its orbital, as calculated in the same structure without that carrier.", "At a charge of −1, it has 1 Si at 1.71 Å and 3 Mg at 2.07 to 2.16 Å, where Se had 1 Si at 2.29 Å and 3 Mg at 2.69 Å, and lies 0.4 Å off the site, and one Mg atom has moved 1.0 Å towards the defect's site. At a charge of +1, it has 1 Si at 1.68 Å, 1 Mg at 2.01 Å and 1 Se at 2.02 Å, where Se had 1 Si at 2.29 Å and 3 Mg at 2.69 Å (of which 2 Mg are now 3.67 to 4.45 Å away), and lies 1.9 Å off the site.", "With self-interaction taken out, the study in r²SCAN traps a hole 0.60 eV from the valence-band top, at a charge of 0. Methods can differ by half an eV or more on such a carrier, even on one structure.", "These further numbers aren't settled. A state at a charge of 0 isn't counted, since a carrier is bound less than in r²SCAN with its self-interaction taken out. If it is counted, then by HSE06's own states, at +1, 0 and −1, (+1/0) lies 0.13 eV above the valence-band top, and (0/−1) lies 0.28 eV above the valence-band top.", "No starting structure put a second hole into the first one's distortion, so a state with two may lie lower than any here, which would deepen its level or add one.", "HSE06 often makes so wide a gap too narrow, by a few tenths of an eV or, in the widest, by over 2 eV, so levels may lie further from one edge or both than is given, and one just inside the true gap may be missed."]}, "run_times": {"this_property": ["Our DFT code, r²SCAN single point (28 atoms, 18 k-points): 23 s on 4 vCPUs (AMD EPYC).", "Our DFT code, HSE06 single point (28 atoms, 18 k-points): 1.9 min on 32 vCPUs (AMD EPYC).", "Our DFT code, r²SCAN single point with band energies (28 atoms, 32 k-points, bands at 4 k-points): 14 s on 16 vCPUs (AMD EPYC).", "Our DFT code, r²SCAN DFPT Γ-point phonons, permittivity and Born charges with their ground state (28 atoms, 24 k-points, further k-points of its own for the field's response): 3.7 min on 16 vCPUs (AMD EPYC).", "pydefect, finite-size charge corrections, 28 runs: 2 to 4 s each on 4 vCPUs, summing to 78 s.", "Its runs, timed or not, include those on the perfect crystal, and the semilocal search for the defect's structures."]}}